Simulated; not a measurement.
{"formula": "Mg3RuGa2", "space_group": "Immm", "property": "electric field gradients and quadrupole couplings", "method": {"name": "r²SCAN", "program": "dft", "known_error": "In our tests on 74 crystals, 83 quadrupole couplings of various elements lay typically 10% from the measured ones, and within 25% four times in five, though small ones can be far off."}, "notes": ["The gradients are for atoms at rest. Vzz is the tensor's principal value of largest size. A coupling is the size of eQVzz/h, for the isotope's tabulated quadrupole moment Q (Stone, IAEA, INDC(NDS)-0833, 2021). A site's number counts its element's sites in the structure's order."], "caution": "Some of these results are doubtful; see the notes after them.", "structure": {"cell": {"a": 3.275, "b": 4.374, "c": 14.832}, "sites": [["Mg", "2a", 0, 0, 0], ["Mg", "4j", 0.5, 0, 0.1832], ["Ru", "2c", 0.5, 0.5, 0], ["Ga", "4j", 0.5, 0, 0.371]], "relaxed_in": "r²SCAN", "starting_structure": "a calculated one from the Alexandria database"}, "values": {"sites": {"Mg1": {"Vzz_1e21_V_per_m2": 2.32, "asymmetry": 0.66, "isotope": "25Mg", "quadrupole_coupling_size_MHz": 11.1, "highest_NQR_line_MHz": 3.12}, "Mg2": {"Vzz_1e21_V_per_m2": 0.43, "asymmetry": 0.46, "isotope": "25Mg", "quadrupole_coupling_size_MHz": 2.07, "highest_NQR_line_MHz": 0.6}, "Ru": {"Vzz_1e21_V_per_m2": 0.6, "asymmetry": 0.43, "isotope": "101Ru", "quadrupole_coupling_size_MHz": 6.71, "highest_NQR_line_MHz": 1.95}, "Ga": {"Vzz_1e21_V_per_m2": -6.57, "asymmetry": 0.38, "Vzz_axis": "along c (towards a neighbouring Mg)", "isotope": "69Ga", "quadrupole_coupling_size_MHz": 27.2, "highest_NQR_line_MHz": 13.9}}}, "ground_state": {"method": "r²SCAN", "program": "dft", "energy_above_hull_meV_per_atom": 37, "magnetic_order": "none"}, "notes_on_the_results": {"notes": ["By Löwdin's projections, Ga's p orbital along the axis of Vzz holds 1.12 electrons, and the two across it 0.97 each on average. These counts move charge from anions to cations, so they compare only between sites with like neighbours, and to about 0.03 electron. In our tests an imbalance of under 0.2 electron followed the gradient poorly.", "At Mg1, Mg2 and Ru, a coarser mesh of k-points may change the gradient by up to a quarter, or by 0.04 × 10²¹ V/m² where it is small."]}, "run_times": {"this_property": ["r²SCAN single point with electric field gradients, 2 runs (6 atoms): 10 s (1,875 k-points) and 16 s (4,500 k-points) on 16 vCPUs (AMD EPYC).", "r²SCAN single point (6 atoms, 972 k-points): 21 s on 4 vCPUs (AMD EPYC).", "Together these used 8.3 vCPU-minutes."]}}